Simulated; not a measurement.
{"formula": "Sc2O3", "space_group": "Ia-3", "property": "the electronic and static permittivities, Born charges and optical vibrations at Γ", "method": {"name": "the dielectric response, starting from the crystal as relaxed in BLYP", "program": "our DFT code", "run_in": "BLYP", "as_run": ["Our DFT code calculated the response to a field and the vibrations at Γ by perturbation theory in BLYP, for the relaxed crystal."], "by_quantity": ["birefringence: BLYP, of the electrons alone, at long wavelengths; in size", "refractive index: BLYP, of the electrons alone, at long wavelengths"], "in_general": "Perturbation theory gives the electronic permittivity and, except in most magnets, the Born charges. Where it can't take the ground state's functional, another stands in. Harmonic vibrations give the ions' part. Against measurements, r²SCAN's electronic permittivity was typically 5% off (HSE06's 2%), at worst 31% high or 66% low, and the top frequency 3%. Across 120 crystals, r²SCAN's static permittivity was typically 4% off below 20, and 21% above. Our DFT code gives the electrons' response and force constants. A repeat uses VASP. Our own scripts take slopes where runs give only forces or Berry phases, impose symmetry and sum rules, find the modes, and apply Gonze and Lee's formulas."}, "notes": ["Our DFT code calculated the response to a field and the vibrations at Γ by perturbation theory in BLYP, for the relaxed crystal."], "values": {"electronic_permittivity": 4.55, "static_permittivity": 18.8, "refractive_index": 2.133, "birefringence": 0, "lowest_optical_vibration_at_Γ_in_cm⁻¹": 161, "highest_vibration_at_Γ_without_the_longitudinal_shift_in_cm⁻¹": 630, "highest_vibration_at_Γ_with_the_longitudinal_shift_in_cm⁻¹": 675}, "structure": {"cell": {"a": 9.974}, "sites": [["Sc", "8a", 0, 0, 0], ["Sc", "24d", 0.2855, 0, 0.25], ["O", "48e", 0.0957, 0.1415, 0.6311]], "relaxed_in": "BLYP", "starting_structure": "a measured one from the Crystallography Open Database"}, "notes_on_the_results": {"notes": ["Electronic permittivity ε∞, with the ions held: 4.55. Well below the gap and above the vibrations, the mean gives a refractive index of 2.133.", "Born charges in e, as means over directions: Sc1 +3.90 (principal values +2.89, +4.41 and +4.41), Sc2 +3.75 (principal values +3.34, +3.59 and +4.32), O −2.52 (principal values −3.04, −2.33 and −2.20).", "Static permittivity, with the ions free and the cell held: 18.8. Of the 14.2 that the ions add to the mean, 5.60 comes from the vibration at 320 cm⁻¹ (kinetic energy 79% O and 21% Sc), 2.89 from that at 369 cm⁻¹ (73% O and 27% Sc) and 2.06 from that at 279 cm⁻¹ (61% O and 39% Sc). The lowest vibration that adds 0.1 or more is at 215 cm⁻¹ (93% Sc), and adds 0.17. The polar vibrations' mean frequency, weighted by what each adds and taken over inverse squares, is 311 cm⁻¹.", "Optical vibrations at Γ, without the longitudinal shift, run from 161 to 630 cm⁻¹, and number 117. The lowest one's kinetic energy is 91% Sc, and the highest one's 90% O and 10% Sc. With the field that a long polar wave brings, the highest frequency in any direction is 675 cm⁻¹, and that vibration's kinetic energy is 70% O and 30% Sc."]}, "run_times": {"this_calculation": ["Our DFT code, BLYP DFPT Γ-point phonons, permittivity and Born charges with their ground state (40 atoms, 3×3×3 k-mesh): 3.4 min on 16 vCPUs (AMD EPYC)."]}}